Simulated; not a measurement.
{"material": "amorphous SiO₂/largely crystalline HfO₂ with an oxide layer of 50% Bi and 50% Rb", "family": "dipole layers between amorphous silica and largely crystalline hafnia", "design": {"dopant": "Rb", "codopant": "Bi", "share": 50}, "added_cations_1e14_per_cm2": {"Bi": 3.63, "Rb": 3.63}, "method": "Learned potentials made this structure. NEP89 quenched the two films, and PET-MAD relaxed them, and then, with every mass set to 25 u, melted the middle of the stack at 5000 K, held it at 3200 K for 4.5 ps, cooled it to 1400 K in 9 ps and then to 100 K, and relaxed it. r²SCAN at 500 eV (PAW, Γ point, dipole correction) then relaxed it for up to 12 steps, towards 0.12 eV/Å. Atoms tagged 0 stayed where the potentials put them, and those tagged 2 moved as one body. The undoped stacks' and crystalline oxides' values were calculated beforehand in the DFT code, with the same PAW files. A threshold shift is the vacuum step of a blank, which is the same stack with a layer of HfO₂, less this stack's.", "check_against_measurements": "This method missed its check: for six elements, differences between mean shifts were 0.32 V off, where 0.25 was allowed and predicting no change gives 0.44. That supports a large change's direction, and not its size. The other quantities are unchecked. No measured shift was compared for Bi. No measured shift was compared for Rb.", "limits": "There is no silicon channel, gate metal or fixed charge, and the layer was put at the interface by hand. The potentials have no explicit long-range electrostatics. PET-MAD's energies favour large dipoles more than r²SCAN's do, so it probably exaggerates differences between layers. The slab's free faces can set its gap. The melt's height is fixed by an assumed volume for each oxide, which the added thickness mostly repeats.", "note": "This is one small glass. Its step scatters from glass to glass by 0.6 to 1.2 V, depending on the layer, so only the mean of many is a prediction. A state's shares are as the DFT code divides it among the atoms, and another division would give other shares.", "zero_of_the_shifts": "The blank only adds HfO₂ to HfO₂, which should shift nothing, yet its vacuum step lies 0.26 ± 0.05 V from that of the stack with no layer, for an unknown cause. So the zero of these shifts is unsure by about that much, and those from the blank were mostly more negative than the measured ones.", "threshold_shift_of_all_cells_V": {"mean": -1.422, "standard_error": 0.084, "cells": 125, "mean_from_the_stack_with_no_layer": -1.171}, "r2SCAN": {"vacuum_step_hafnia_less_silica_eV": 0.714, "slab_gap_eV": 2.98, "highest_filled_state_shares": {"O": 0.95, "Si": 0.0, "Hf": 0.05, "Bi": 0.0, "Rb": 0.0}, "lowest_empty_state_shares": {"O": 0.56, "Si": 0.43, "Hf": 0.0, "Bi": 0.0, "Rb": 0.01}, "threshold_shift_V": -2.299, "largest_force_left_eV_per_angstrom": 0.11, "dopants": {"Bi": {"effective_coordination_number": 3.63, "oxygen_bond_angstrom": 2.204, "share_of_its_oxygens_on_Si": 0.33, "share_of_its_oxygens_on_Hf": 0.67}, "Rb": {"effective_coordination_number": 5.73, "oxygen_bond_angstrom": 2.877, "share_of_its_oxygens_on_Si": 0.62, "share_of_its_oxygens_on_Hf": 0.43}}, "Si_O_Si_bridges": 45, "oxygens_on_one_Si": 6, "O_O_bonds": 0}, "structure_from_the_learned_potentials": {"cell_angstrom": [10.5, 10.5, 30.0], "elements": "O O Si O O O O Si O O O Si O O O Si O Si Si O O O O O O O Si O Si Si O O O Si O O Si O Si O Si O O O O Si O O Si O Si O O O O Si O O Si O O Si Si O O Si Si O Si Si O O O Hf O Hf O Hf Hf Hf Hf Hf O O O O O Hf O O O O O O O Hf O Hf O Hf O Hf O O Hf O Hf O Hf O O O Hf O O O O Hf O O O O O Hf O Hf Hf O O O Hf O Hf O O O O Hf O Hf O O O O O Bi O Bi Bi O Rb O O O Bi Rb O Rb Rb O", "tags": "0111011001111001111101001101100101010000011001100000110001111011000011011112221212222212111212112221222111221211112221221212112112111111222221211111111111111111", "positions_angstrom": [[8.967, 6.445, 8.484], [5.698, 1.27, 14.543], [9.9, 6.777, 11.356], [4.784, 6.894, 9.972], [9.405, 0.626, 8.37], [8.648, 6.722, 12.453], [9.604, 5.302, 10.713], [9.169, 3.607, 6.616], [5.308, 5.463, 5.657], [5.994, 9.344, 18.658], [7.262, 9.995, 13.169], [6.682, 10.081, 11.668], [1.478, 9.239, 12.306], [7.286, 8.563, 8.248], [1.901, 3.538, 7.897], [2.691, 2.704, 11.708], [8.901, 2.27, 10.617], [2.048, 4.357, 9.286], [9.161, 0.771, 10.006], [2.605, 9.715, 10.019], [4.008, 9.13, 7.737], [3.632, 4.712, 9.417], [6.119, 5.39, 8.089], [0.86, 5.498, 9.158], [5.602, 0.776, 11.661], [7.21, 2.75, 12.716], [3.455, 10.267, 8.733], [5.931, 6.454, 12.33], [1.547, 10.334, 11.099], [6.698, 5.622, 6.538], [3.082, 10.198, 5.575], [1.727, 3.515, 10.659], [2.336, 0.606, 7.909], [7.029, 0.317, 14.6], [7.866, 4.524, 6.19], [2.95, 3.219, 13.199], [9.377, 0.523, 6.744], [7.292, 7.122, 6.182], [1.704, 3.716, 6.295], [3.676, 7.601, 5.442], [1.979, 0.696, 6.314], [2.185, 1.156, 11.769], [5.644, 8.862, 11.421], [3.804, 6.419, 7.621], [4.608, 0.813, 9.255], [1.968, 7.735, 12.773], [6.508, 2.521, 9.987], [8.884, 2.026, 6.291], [8.414, 7.812, 9.159], [9.402, 3.874, 8.201], [4.685, 5.792, 8.812], [0.396, 0.261, 6.166], [0.832, 6.774, 12.086], [9.715, 8.023, 10.249], [2.661, 4.949, 5.732], [9.754, 5.168, 9.106], [0.123, 4.007, 5.933], [7.297, 4.661, 11.037], [7.528, 3.049, 11.184], [3.47, 7.488, 12.194], [7.899, 10.308, 10.566], [7.172, 8.71, 6.614], [7.346, 6.18, 11.551], [4.158, 2.75, 11.032], [8.358, 9.813, 6.245], [4.127, 9.036, 6.12], [3.829, 6.07, 6.039], [2.122, 2.226, 5.738], [4.922, 7.426, 11.472], [5.2, 1.722, 10.419], [5.762, 9.239, 5.948], [7.382, 7.191, 10.294], [0.808, 1.496, 19.385], [7.081, 2.621, 19.327], [3.287, 5.678, 16.231], [3.911, 9.419, 23.024], [0.409, 5.538, 24.504], [2.158, 1.583, 24.127], [2.152, 5.774, 20.419], [7.406, 4.175, 23.034], [5.678, 5.531, 20.212], [2.159, 6.835, 24.132], [9.149, 5.586, 22.552], [7.411, 7.983, 24.558], [9.146, 0.335, 22.54], [0.408, 7.981, 24.554], [4.562, 6.337, 18.702], [0.408, 4.172, 23.029], [7.407, 9.204, 20.963], [0.321, 9.75, 20.938], [2.722, 0.955, 15.849], [5.661, 8.305, 22.743], [7.471, 1.24, 20.7], [2.158, 5.584, 22.548], [2.035, 4.854, 18.645], [9.054, 5.339, 20.238], [7.406, 2.73, 24.556], [7.408, 9.421, 23.024], [9.155, 3.059, 22.74], [8.53, 8.333, 19.522], [9.158, 8.305, 22.74], [0.407, 9.42, 23.025], [7.403, 0.288, 24.498], [3.999, 9.653, 20.914], [8.448, 10.431, 17.036], [5.782, 4.14, 18.719], [9.154, 1.584, 24.126], [5.657, 3.058, 22.742], [2.162, 9.568, 20.133], [5.66, 5.587, 22.55], [2.453, 10.069, 18.291], [7.282, 4.28, 20.852], [0.441, 3.463, 18.765], [6.797, 9.699, 15.782], [3.91, 0.285, 24.497], [2.16, 3.056, 22.737], [0.409, 2.728, 24.549], [9.564, 0.943, 20.513], [5.656, 0.336, 22.538], [3.909, 7.98, 24.554], [5.326, 1.542, 19.363], [2.159, 8.306, 22.74], [7.349, 6.635, 19.751], [5.66, 6.834, 24.136], [9.516, 4.868, 18.384], [1.346, 0.958, 17.257], [5.656, 1.581, 24.127], [8.412, 0.939, 15.094], [0.485, 4.56, 20.812], [0.4, 0.288, 24.497], [5.826, 10.414, 20.359], [4.935, 3.403, 16.095], [3.938, 4.477, 17.693], [7.583, 1.677, 17.663], [3.859, 4.775, 20.874], [10.39, 10.324, 16.588], [7.405, 5.538, 24.514], [9.157, 6.836, 24.136], [3.905, 2.728, 24.556], [3.909, 4.172, 23.031], [2.156, 0.333, 22.544], [9.198, 2.844, 19.802], [3.908, 5.538, 24.506], [0.372, 2.745, 16.95], [9.938, 7.101, 20.075], [5.958, 7.854, 17.229], [8.331, 8.393, 17.518], [5.187, 3.247, 13.941], [4.514, 1.281, 17.054], [0.054, 0.2, 10.62], [1.268, 4.337, 14.894], [9.051, 10.295, 19.027], [2.222, 7.639, 19.873], [1.879, 7.617, 14.355], [2.422, 7.545, 16.598], [8.388, 3.578, 15.913], [3.088, 2.627, 17.904], [9.74, 8.955, 14.23], [3.769, 10.017, 13.901], [4.156, 8.55, 16.274]]}, "structure_after_r2SCAN": {"cell_angstrom": [10.5, 10.5, 30.0], "elements": "O O Si O O O O Si O O O Si O O O Si O Si Si O O O O O O O Si O Si Si O O O Si O O Si O Si O Si O O O O Si O O Si O Si O O O O Si O O Si O O Si Si O O Si Si O Si Si O O O Hf O Hf O Hf Hf Hf Hf Hf O O O O O Hf O O O O O O O Hf O Hf O Hf O Hf O O Hf O Hf O Hf O O O Hf O O O O Hf O O O O O Hf O Hf Hf O O O Hf O Hf O O O O Hf O Hf O O O O O Bi O Bi Bi O Rb O O O Bi Rb O Rb Rb O", "tags": "0111011001111001111101001101100101010000011001100000110001111011000011011112221212222212111212112221222111221211112221221212112112111111222221211111111111111111", "positions_angstrom": [[8.967, 6.445, 8.484], [5.688, 1.441, 14.41], [9.902, 6.798, 11.364], [4.775, 6.91, 9.965], [9.405, 0.626, 8.37], [8.62, 6.717, 12.423], [9.637, 5.315, 10.718], [9.169, 3.607, 6.616], [5.308, 5.463, 5.657], [6.144, 9.845, 18.492], [7.338, 10.128, 13.15], [6.716, 10.103, 11.67], [1.479, 9.291, 12.298], [7.286, 8.563, 8.248], [1.901, 3.538, 7.897], [2.731, 2.742, 11.696], [8.916, 2.294, 10.563], [2.046, 4.362, 9.287], [9.174, 0.782, 10.005], [2.603, 9.717, 10.01], [4.008, 9.13, 7.737], [3.629, 4.717, 9.4], [6.119, 5.39, 8.089], [0.86, 5.498, 9.158], [5.624, 0.78, 11.623], [7.232, 2.839, 12.632], [3.455, 10.267, 8.733], [5.916, 6.406, 12.287], [1.563, 10.372, 11.093], [6.698, 5.622, 6.538], [3.082, 10.198, 5.575], [1.739, 3.535, 10.657], [2.336, 0.606, 7.909], [7.085, 0.595, 14.489], [7.866, 4.524, 6.19], [3.002, 3.3, 13.161], [9.377, 0.523, 6.744], [7.292, 7.122, 6.182], [1.704, 3.716, 6.295], [3.676, 7.601, 5.442], [1.979, 0.696, 6.314], [2.228, 1.193, 11.732], [5.692, 8.852, 11.488], [3.804, 6.419, 7.621], [4.608, 0.813, 9.255], [1.97, 7.806, 12.8], [6.523, 2.516, 9.916], [8.884, 2.026, 6.291], [8.414, 7.812, 9.159], [9.402, 3.874, 8.201], [4.685, 5.792, 8.812], [0.396, 0.261, 6.166], [0.816, 6.831, 12.128], [9.708, 8.031, 10.239], [2.661, 4.949, 5.732], [9.754, 5.168, 9.106], [0.123, 4.007, 5.933], [7.312, 4.692, 10.877], [7.538, 3.084, 11.104], [3.462, 7.513, 12.187], [7.916, 10.31, 10.54], [7.172, 8.71, 6.614], [7.334, 6.174, 11.499], [4.183, 2.776, 10.989], [8.358, 9.813, 6.245], [4.127, 9.036, 6.12], [3.829, 6.07, 6.039], [2.122, 2.226, 5.738], [4.918, 7.435, 11.48], [5.221, 1.734, 10.399], [5.762, 9.239, 5.948], [7.364, 7.213, 10.27], [0.918, 1.979, 19.231], [7.22, 3.12, 19.168], [3.563, 5.942, 16.08], [4.056, 9.934, 22.861], [0.555, 6.053, 24.341], [2.304, 2.098, 23.964], [2.28, 6.299, 20.261], [7.552, 4.69, 22.871], [5.817, 6.057, 20.067], [2.305, 7.35, 23.969], [9.295, 6.101, 22.389], [7.557, 8.498, 24.396], [9.292, 0.85, 22.378], [0.554, 8.496, 24.392], [4.659, 6.832, 18.547], [0.554, 4.687, 22.866], [7.564, 9.72, 20.806], [0.445, 10.237, 20.762], [2.79, 1.379, 15.679], [5.807, 8.82, 22.58], [7.594, 1.753, 20.547], [2.303, 6.1, 22.386], [2.195, 5.353, 18.483], [9.196, 5.82, 20.087], [7.552, 3.245, 24.394], [7.554, 9.936, 22.861], [9.301, 3.574, 22.577], [8.734, 8.828, 19.421], [9.303, 8.82, 22.577], [0.553, 9.935, 22.863], [7.549, 0.803, 24.335], [4.147, 10.15, 20.751], [8.546, 10.907, 16.92], [5.934, 4.651, 18.578], [9.3, 2.1, 23.963], [5.802, 3.574, 22.58], [2.308, 10.101, 19.987], [5.806, 6.102, 22.388], [2.682, 10.664, 18.165], [7.406, 4.799, 20.686], [0.587, 3.946, 18.614], [6.91, 10.038, 15.732], [4.056, 0.8, 24.334], [2.306, 3.571, 22.574], [0.554, 3.244, 24.387], [9.686, 1.452, 20.371], [5.801, 0.851, 22.376], [4.055, 8.495, 24.392], [5.463, 2.033, 19.19], [2.304, 8.821, 22.577], [7.491, 7.164, 19.597], [5.806, 7.349, 23.974], [9.666, 5.36, 18.23], [1.431, 1.438, 17.082], [5.802, 2.096, 23.964], [8.436, 1.305, 14.942], [0.64, 5.055, 20.646], [0.546, 0.803, 24.334], [5.979, 10.913, 20.212], [5.064, 3.617, 16.051], [4.098, 4.773, 17.603], [7.74, 2.186, 17.513], [3.992, 5.291, 20.696], [10.476, 10.785, 16.448], [7.551, 6.054, 24.351], [9.303, 7.351, 23.973], [4.051, 3.243, 24.394], [4.054, 4.687, 22.868], [2.301, 0.848, 22.381], [9.33, 3.354, 19.651], [4.054, 6.053, 24.343], [0.487, 3.227, 16.794], [10.12, 7.562, 19.946], [6.18, 8.276, 17.141], [8.518, 8.846, 17.418], [5.194, 3.432, 13.935], [4.532, 1.498, 17.034], [0.08, 0.236, 10.597], [1.429, 4.735, 14.734], [9.154, 10.803, 18.891], [2.356, 8.171, 19.669], [1.907, 7.723, 14.378], [2.713, 7.742, 16.696], [8.505, 4.026, 15.733], [3.158, 3.002, 17.799], [9.745, 8.947, 14.496], [3.746, 10.2, 13.878], [4.323, 8.871, 16.195]]}, "run_times": ["melt and quench of 2 cells with the learned potential PET-MAD, 64 runs (160 atoms): 1,852 to 6,949 s each on 4 vCPUs (AMD EPYC, Intel Xeon).", "r²SCAN relaxation, 125 runs (160 atoms): 99 to 931 s each on 16 vCPUs (AMD EPYC, Intel Xeon).", "HSE06 single point, 3 runs (160 atoms): 389 to 431 s each on 16 vCPUs (AMD EPYC)."]}